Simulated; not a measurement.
{"formula": "HoCoIn5", "space_group": "P4/mmm", "property": "Bader charges", "method": {"name": "r²SCAN, with Bader's analysis of the density", "program": "our DFT code", "known_error": "In our tests on ten compounds of lanthanides with 4f in the core, our DFT code's charge on the lanthanide was 0.03 to 0.08 e higher than VASP's, and no other element's differed by more."}, "notes": ["Sites are numbered by element in the order of the structure's list, and are given only where an element's atoms differ by 0.05 e or more.", "A Bader charge is not an oxidation state: in a salt it's usually smaller, and in an alloy it also counts how the atoms share the space.", "Our own script averages the atoms' charges, and gives any maximum of the density on a bond between two like atoms of a non-metal or metalloid to those atoms.", "Electrons between the atoms, as in an electride, count as an atom's unless the density has a maximum there.", "The remaining notes are on the crystal's structure and ground state.", "Ho is calculated as trivalent, with its 4f electrons held in the core, so their moment and levels are left out. Its PAW file is pslibrary's, regenerated with an added f projector that was set by agreement with VASP."], "structure": {"cell": {"a": 4.533, "c": 7.42}, "sites": [["Ho", "1a", 0, 0, 0], ["Co", "1b", 0, 0, 0.5], ["In", "1c", 0.5, 0.5, 0], ["In", "4i", 0, 0.5, 0.3067]], "relaxed_in": "r²SCAN", "starting_structure": "a measured one from the Crystallography Open Database"}, "values": {"mean_charges_e": {"Ho": 1.37, "Co": -0.49, "In": -0.18}, "charges_of_unlike_sites_e": {"In1": -0.52, "In2": -0.09}, "mean_basin_volumes_Å3": {"Ho": 17.5, "Co": 15.7, "In": 23.9}}, "ground_state": {"method": "r²SCAN", "program": "our DFT code", "energy_above_hull_meV_per_atom": 0, "magnetic_order_without_4f_moments": "none"}, "run_times": {"this_property": ["Our DFT code, r²SCAN single point with Bader charges (7 atoms, 576 k-points): 22 s on 4 vCPUs (AMD EPYC)."]}}